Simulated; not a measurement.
{"formula": "PbTiO3", "space_group": "Imma", "property": "band gap under pressure", "method": {"name": "r²SCAN, from cells of slightly less and more volume with the shape and atoms relaxed, at 0 K", "program": "dft", "known_error": "In our tests of r²SCAN on nine mostly stiff crystals without moments, the gap's dE/d ln V was on average 1.0 eV from the measured one and its dE/dP 7 meV per GPa, though a soft crystal's error per GPa can be many times that."}, "notes": ["The slopes leave out spin–orbit coupling, which can change them.", "The remaining notes are on the crystal's structure and ground state.", "A real form can lie above another if it is made at high pressure or temperature. DFT can also misrank two forms, as r²SCAN puts rutile above anatase, and hcp Co above bcc.", "The gap in r²SCAN is typically 20 to 30% too narrow, by our tests."], "caution": "Some of these results are doubtful; see the notes after them.", "structure": {"cell": {"a": 5.564, "b": 7.861, "c": 5.57}, "sites": [["Pb", "4e", 0, 0.25, 0.4992], ["Ti", "4a", 0, 0, 0], ["O", "4e", 0, 0.25, 0.9778], ["O", "8g", 0.25, 0.0114, 0.25]], "relaxed_in": "r²SCAN", "starting_structure": "a calculated one from the Open Quantum Materials Database"}, "values": {"gap_slope_with_pressure_meV_per_GPa": -9.8, "gap_slope_with_log_volume_eV": 1.88, "least_direct_gap_slope_with_log_volume_eV": 1.95, "hydrostatic_bulk_modulus_GPa": 192}, "measured": ["Measured on PbTiO3 (tetragonal perovskite, P4mm): bulk modulus 85.7 GPa (X-ray diffraction).", "Measured on PbTiO3 (P4mm): bulk modulus 81.56 GPa."], "ground_state": {"method": "r²SCAN", "program": "dft", "energy_above_hull_meV_per_atom": 29, "band_gap_eV": 1.87, "band_gap_with_spin_orbit_eV": 1.83, "magnetic_order": "none"}, "notes_on_the_results": {"notes": ["With 2% less and more volume (steps of 0.02 in ln V), and the shape and atoms relaxed, the pressure changes by +4.02 and −3.67 GPa, which is a bulk modulus of 192 GPa. Each 1% of volume changes a by 0.34%, b by 0.35% and c by 0.31%.", "The r²SCAN gap changes by −38 meV when squeezed and by +37 meV when stretched, so dE/d ln V is 1.88 eV and dE/dP is −9.8 meV per GPa.", "The least direct gap changes by −39 meV when squeezed and by +39 meV when stretched, so its dE/d ln V is 1.95 eV and its dE/dP is −10.2 meV per GPa.", "Its elastic constants didn't settle whether the structure is mechanically stable, and these results are for it with its symmetry kept.", "The remaining notes are on the crystal's structure and ground state.", "The crystal's relaxation began in space group Pnma with 20 atoms in the primitive cell, and ended within 0.03 Å of the higher symmetry of space group Imma.", "The crystal lies 29 meV per atom above another structure of this formula, a measured one (COD 2107521) in space group P4mm."]}, "run_times": {"this_property": ["r²SCAN relaxation in a fixed cell, 6 runs (10 atoms, 300 k-points): from 6 s (3 steps) to 16 s (4 steps) on 16 vCPUs, summing to 64 s.", "r²SCAN single point with band energies, 3 runs (10 atoms, 4×4×4 k-mesh): from 12 s (bands at 46 k-points) to 14 s (bands at 56 k-points) on 4 vCPUs (Intel Xeon), summing to 39 s.", "Together these used 20 vCPU-minutes."]}}